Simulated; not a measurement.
{"formula": "CaSmCuO3Cl", "space_group": "P4/nmm", "property": "band gap", "method": {"name": "HSE06, without phonons or spin–orbit coupling", "program": "our DFT code", "known_error": "In our tests on nine magnetic oxides of copper, HSE06's gap was always wider than the measured one, by 1.4 eV on average."}, "notes": ["Whether the gap is direct is judged in the zone of the magnetic cell, which is twice as large as the crystal's primitive cell and folds its bands.", "Real 4f levels can lie within the gap, and absorb light below it.", "Excitations within a partly filled d shell can absorb light far below this gap.", "The remaining notes are on the crystal's structure and ground state.", "Sm is calculated as trivalent, with its 4f electrons held in the core, so their moment and levels are left out. Its PAW file is pslibrary's, regenerated with an added f projector that was set by agreement with VASP.", "Sm's empty 4f level may really lie below the conduction band, and narrow the gap.", "r²SCAN can choose the wrong magnetic order, or give one to a crystal that really has none."], "structure": {"origin_choice": 2, "cell": {"a": 3.884, "c": 13.522}, "sites": [["Ca", "2c", 0.25, 0.25, 0.3367], ["Sm", "2c", 0.25, 0.25, 0.0894], ["Cu", "2c", 0.25, 0.25, 0.7778], ["O", "2a", 0.75, 0.25, 0], ["O", "4f", 0.75, 0.25, 0.2244], ["Cl", "2c", 0.25, 0.25, 0.5764]], "relaxed_in": "r²SCAN", "starting_structure": "a calculated one from the Materials Project"}, "values": {"band_gap_eV": 2.75, "gap_type": "indirect", "least_direct_gap_eV": 3.58, "sizes_of_the_largest_moments_within_atomic_spheres_μB": {"Cu": 0.67}}, "ground_state": {"method": "r²SCAN", "program": "our DFT code", "energy_above_hull_meV_per_atom": 0, "band_gap_eV": 0.53, "magnetic_order_without_4f_moments": "antiferromagnetic"}, "run_times": {"this_property": ["Our DFT code, HSE06 single point with band energies (28 atoms, 16 k-points, bands at 4 k-points, spin-polarised): 9.8 min on 16 vCPUs (AMD EPYC)."]}}